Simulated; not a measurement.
{"series": "Capture at the levels of Hf_Al–Hf_Al in α-Al₂O₃", "what_changes": "the charge", "about": "These values are gathered from the members' own records, and the series may have further members that aren't given here. A pair of members is compared in the methods that have both. The methods disagree on it if two put it in opposite orders, each by more than any stated margin, and it's otherwise too close to tell if one is within that margin. Signs are counted likewise. A percentage is null where the mean size is within the margin. Agreement between methods doesn't show that they're right.", "quantities": [{"quantity": "the level above the valence band, in eV", "methods_and_checks": ["DFT, in supercells of 120 to 224 sites, with the screened hybrid HSE06, r²SCAN with 1/ε∞ of exact exchange (DD-r²SCAN), the middle-range hybrid HISS and plain r²SCAN. Each has its own band edges and its own curves, along the line between the two charges' minima. A small v is a vacancy. HSE06's levels passed their lab check, missing 55 measured ones, mostly in Si, Ge and GaN, by 0.13 eV on average (10% of the gap), while HISS's and r²SCAN's failed it. HSE06's differences within a host missed by 0.14 eV, nearly their own mean size, its only three in oxides were about 0.4 eV too shallow, and no gate oxide or silicon nitride was checked."], "members": [{"member": "(+2/+1)", "note": "Its own record has further notes.", "HSE06": 5.38, "DD-r²SCAN": 6.43, "HISS": 6.07, "r²SCAN": 4.51}, {"member": "(+1/0)", "note": "Its own record has further notes.", "HSE06": 6.03, "DD-r²SCAN": 7.09, "HISS": 6.74, "r²SCAN": 5.18}, {"member": "(0/-1)", "note": "Its own record has further notes.", "HSE06": 7.01, "DD-r²SCAN": 8.18, "HISS": 7.75, "r²SCAN": 6.2}, {"member": "(-1/-2)", "note": "Its own record has further notes.", "HSE06": 7.79, "DD-r²SCAN": 9.04, "HISS": 8.59, "r²SCAN": 7.04}, {"member": "(-2/-3)", "note": "Its own record has further notes.", "HSE06": 7.78, "DD-r²SCAN": 8.85, "HISS": 8.51, "r²SCAN": 6.96}], "agreement": {"margin": 0.03, "all methods": {"on_each_member's_sign": {"agree": 5, "disagree": 0}, "on_each_pair's_order": {"agree": 9, "disagree": 0}}, "DD-r²SCAN against HSE06": {"on_each_member's_sign": {"agree": 5, "disagree": 0}, "on_each_pair's_order": {"agree": 9, "disagree": 0}, "mean_difference": 1.12, "mean_absolute_difference_as_percent_of_the_mean_size": 16.5, "mean_absolute_difference_in_changes_between_members_as_percent_of_their_mean_size": 7.8}, "HISS against HSE06": {"on_each_member's_sign": {"agree": 5, "disagree": 0}, "on_each_pair's_order": {"agree": 9, "disagree": 0}, "mean_difference": 0.734, "mean_absolute_difference_as_percent_of_the_mean_size": 10.8, "mean_absolute_difference_in_changes_between_members_as_percent_of_their_mean_size": 3.8}, "r²SCAN against HSE06": {"on_each_member's_sign": {"agree": 5, "disagree": 0}, "on_each_pair's_order": {"agree": 9, "disagree": 0}, "mean_difference": -0.82, "mean_absolute_difference_as_percent_of_the_mean_size": 12.1, "mean_absolute_difference_in_changes_between_members_as_percent_of_their_mean_size": 4.3}}}, {"quantity": "the mean of the two charges' relaxation energies, in eV", "methods_and_checks": ["DFT, in supercells of 120 to 224 sites, with the screened hybrid HSE06, r²SCAN with 1/ε∞ of exact exchange (DD-r²SCAN), the middle-range hybrid HISS and plain r²SCAN. Each has its own band edges and its own curves, along the line between the two charges' minima. A small v is a vacancy. These missed their lab check: 20 in HSE06, mostly in GaN, were too large by 0.17 eV on average (53% of their mean), as an offset and not a factor, though changes within a host were good to 28%."], "members": [{"member": "(+2/+1)", "note": "Its own record has further notes.", "HSE06": 1.45, "DD-r²SCAN": 1.58, "HISS": 1.55, "r²SCAN": 1.42}, {"member": "(+1/0)", "note": "Its own record has further notes.", "HSE06": 1.19, "DD-r²SCAN": 1.28, "HISS": 1.26, "r²SCAN": 1.18}, {"member": "(0/-1)", "note": "Its own record has further notes.", "HSE06": 0.87, "DD-r²SCAN": 0.9, "HISS": 0.9, "r²SCAN": 0.86}, {"member": "(-1/-2)", "note": "Its own record has further notes.", "HSE06": 1.16, "DD-r²SCAN": 1.22, "HISS": 1.22, "r²SCAN": 1.12}, {"member": "(-2/-3)", "note": "Its own record has further notes.", "HSE06": 1.03, "DD-r²SCAN": 1.08, "r²SCAN": 1.04}]}, {"quantity": "the classical barrier to capturing an electron, in eV, where the level is in the gap and the curves give one under 2.5", "methods_and_checks": ["DFT, in supercells of 120 to 224 sites, with the screened hybrid HSE06, r²SCAN with 1/ε∞ of exact exchange (DD-r²SCAN), the middle-range hybrid HISS and plain r²SCAN. Each has its own band edges and its own curves, along the line between the two charges' minima. A small v is a vacancy. These missed their lab check: half of 16 in HSE06 were 0.12 to 2.3 eV where the measured activation energy is under 0.09, so a high one doesn't show that the real capture is slow."], "members": [{"member": "(+2/+1)", "note": "Its own record has further notes. HSE06's, DD-r²SCAN's, HISS's and r²SCAN's rest on an extended curve."}, {"member": "(+1/0)", "note": "Its own record has further notes."}, {"member": "(0/-1)", "note": "Its own record has further notes.", "HSE06": 0.02, "r²SCAN": 0.0}, {"member": "(-1/-2)", "note": "Its own record has further notes.", "DD-r²SCAN": 0.02, "HISS": 0.08}, {"member": "(-2/-3)", "note": "Its own record has further notes.", "DD-r²SCAN": 0.01, "HISS": 0.0}]}]}